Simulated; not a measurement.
{"formula": "Cs2RuCl2F4", "space_group": "Fmmm", "property": "magnetic ordering temperature, exchange couplings and magnons", "method": {"name": "r²SCAN fit to collinear orders' energies, with a classical Monte Carlo", "program": "The DFT code and UppASD 6.0.2", "known_error": "On insulators in our tests, it came within a quarter of the measured ordering temperature for 8 of 17, and was mostly too high."}, "notes": ["These values belong to the calculated collinear order, which may well not be the real one, and another order would have others.", "The couplings are from the energies of collinear orders, with the relaxed crystal held. 12 runs were made, in cells of up to 36 atoms. The k-meshes have 24 to 48 points.", "The model leaves out anisotropy, which can hold a collinear order against a small gain.", "The Curie–Weiss temperature is much rougher than an ordering temperature, and can have the wrong sign where couplings compete.", "A coupling's neighbours are the number of such pairs that an atom of its first site has, on average.", "With the same couplings, quantum spins S would have mean-field and Curie–Weiss temperatures (S + 1)/S times as large as these classical ones.", "The remaining notes are on the crystal's structure and ground state.", "r²SCAN can choose the wrong magnetic order, or give one to a crystal that really has none."], "caution": "Some of these results are doubtful; see the notes after them.", "structure": {"cell": {"a": 8.482, "b": 9.594, "c": 10.293}, "sites": [["Cs", "8f", 0.25, 0.25, 0.25], ["Ru", "4a", 0, 0, 0], ["Cl", "8g", 0.2761, 0, 0], ["F", "8h", 0, 0.1973, 0], ["F", "8i", 0, 0, 0.1904]], "relaxed_in": "r²SCAN", "starting_structure": "a calculated one from the Alexandria database"}, "values": {"neel_temperature_K": null, "mean_field_temperature_K": null, "curie_weiss_temperature_K": -6.7, "model_keeps_the_order": false, "magnon_bandwidth_meV": null, "mean_spins_with_what_they_induce_μB": {"Ru": 2.0}, "chief_couplings": [{"pair": "Ru–Ru", "distance_Å": 6.4, "neighbours": 4, "spins": "opposed", "J_meV": -0.36}, {"pair": "Ru–Ru", "distance_Å": 6.67, "neighbours": 4, "spins": "parallel", "J_meV": -0.04}, {"pair": "Ru–Ru", "distance_Å": 7.04, "neighbours": 4, "spins": "opposed", "J_meV": -0.02}, {"pair": "Ru–Ru", "distance_Å": 8.48, "neighbours": 2, "spins": "parallel", "J_meV": -0.03}]}, "ground_state": {"method": "r²SCAN", "program": "dft", "energy_above_hull_meV_per_atom": 9, "magnetic_order": "antiferromagnetic"}, "notes_on_the_results": {"notes": ["They are fitted to E = −Σ J e·e over pairs of unit vectors, so a positive J favours parallel spins. There are 4 couplings, out to 8.5 Å, which take in those of longer bonds. The fit misses the energies by 0.00 meV per spin, where those energies span 1.6 meV per spin. One of the orders lies 0.10 meV per spin below the calculated order.", "All of one atom's couplings add up to: Ru +1.27 meV. In such a sum each counts as positive where it favours this order. In the model, parallel spins lie 1.5 meV per spin above this order, with the structure held.", "Cooled in UppASD, the model ends in another collinear order, 0.10 meV per spin below this order. That gain is 13.2% of the cooled state's energy. In that state the Ru–Ru pairs at 6.67 Å that are parallel in this order have a mean cosine of −1.00, and the Ru–Ru pairs at 7.04 Å that are opposed in this order have a mean cosine of +1.00.", "In a classical Monte Carlo (UppASD) the cooled state orders at 3.5 K, against 5.7 K in mean field. Since that state isn't the collinear order that was calculated, neither of its temperatures is given as a value.", "The remaining notes are on the crystal's structure and ground state.", "The crystal's relaxation began in space group I4/mmm with 9 atoms in the primitive cell, and didn't keep that symmetry.", "Without a U, the gap in r²SCAN of a compound with moments on an open d shell can be several times too narrow.", "The ground state leaves out spin–orbit coupling, which is strong on Ru, and can change or remove the moments, and with them the order and any gap."]}, "run_times": {"this_property": ["r²SCAN single point, 2 runs (18 atoms, 48 k-points, spin-polarised): 20 to 22 s each on 4 vCPUs (Intel Xeon).", "r²SCAN single point, 10 runs (36 atoms, spin-polarised): from 12 s (24 k-points) to 44 s (30 k-points) on 16 vCPUs, summing to 3.7 min.", "UppASD, classical Heisenberg Monte Carlo temperature scan with the model's ground state (2 spins and 14 couplings per cell, supercells of some thousands of spins): 33 s on 16 vCPUs (AMD EPYC).", "Together these used 71 vCPU-minutes."]}}